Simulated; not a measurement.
{"formula": "Mg3Ag2Ga4Al2", "space_group": "P-3m1", "property": "Bader charges", "method": {"name": "r²SCAN, with Bader's analysis of the density", "program": "our DFT code", "known_error": "In our tests on over 100 crystals, our DFT code's and VASP's mean charges of an element differed by 0.01 e in the median, and by about 0.3 e at most, in perchlorates, where our DFT code's match a calculation with all the electrons."}, "notes": ["Sites are numbered by element in the order of the structure's list, and are given only where an element's atoms differ by 0.05 e or more.", "A Bader charge is not an oxidation state: in a salt it's usually smaller, and in an alloy it also counts how the atoms share the space.", "Our own script averages the atoms' charges, and gives any maximum of the density on a bond between two like atoms of a non-metal or metalloid to those atoms.", "Electrons between the atoms, as in an electride, count as an atom's unless the density has a maximum there."], "structure": {"cell": {"a": 4.375, "c": 12.443}, "sites": [["Mg", "1a", 0, 0, 0], ["Mg", "2c", 0, 0, 0.2603], ["Ag", "2d", "1/3", "2/3", 0.1438], ["Ga", "2d", "1/3", "2/3", 0.3626], ["Ga", "2d", "1/3", "2/3", 0.8997], ["Al", "2d", "1/3", "2/3", 0.5727]], "relaxed_in": "r²SCAN", "starting_structure": "a calculated one from the Alexandria database"}, "values": {"mean_charges_e": {"Mg": 1.58, "Ag": -1.1, "Ga": -1.18, "Al": 1.1}, "charges_of_unlike_sites_e": {"Ga1": -1.91, "Ga2": -0.46}, "mean_basin_volumes_Å3": {"Mg": 6.6, "Ag": 24.9, "Ga": 26.8, "Al": 14.7}}, "ground_state": {"method": "r²SCAN", "program": "our DFT code", "energy_above_hull_meV_per_atom": 56, "magnetic_order": "none"}, "run_times": {"this_property": ["Our DFT code, r²SCAN single point with Bader charges (11 atoms, 484 k-points): 24 s on 4 vCPUs (AMD EPYC)."]}}